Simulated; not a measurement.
{"formula": "V4CTe5", "space_group": "C2/m", "property": "relaxed structure and formation energy", "method": {"name": "r²SCAN+rVV10", "program": "dft", "known_error": "On layered crystals in our tests, it missed measured formation enthalpies by 0.08 eV per atom and volumes by 1.9% on average. Its competing phases and elements may have used any of our builds. Put on one zero, their energies agreed within 0.13 meV per atom in nine of ten, but about one magnetic run in fifty ended in another state."}, "notes": ["A learned potential took the relaxation's first steps, and DFT finished it. No distortion of lower symmetry was looked for, except any that an order of spins or orbitals brings, so the crystal may be unstable against one.", "The values with spin–orbit coupling rest on a further run, with no atom moved and the spins started along c. All the others leave it out.", "The hull is built from a list of measured and predicted phases of these elements, in the same method. Most of those were relaxed by a learned potential and then loosely by DFT, which in a few left the potential's cell as it was.", "In our tests the cohesive energies of 22 transition metals missed by 0.4 eV per atom on average, and a compound carries its elements' errors in proportion.", "The states at the Fermi level are averaged over about 0.1 eV.", "A label such as V1 counts that element's sites, in the structure's order.", "The formation energy is relative to bcc V, graphite and trigonal Te.", "Our list of phases has no other structure of this formula, so none was compared.", "r²SCAN+rVV10 can give a metal moments that are too large, or that the real one lacks, and can choose the wrong order."], "values": {"formation_energy_eV_per_atom": -0.404, "energy_above_hull_meV_per_atom": 183, "cohesive_energy_eV_per_atom": 4.4, "band_gap_eV": 0.0, "states_at_fermi_level_per_eV_per_atom": 0.4, "unenhanced_sommerfeld_coefficient_mJ_per_K2_per_mol_of_atoms": 0.93, "density_g_per_cm3": 6.69, "volume_Å3_per_atom": 21.19, "magnetic_order": "antiferromagnetic", "kind_of_order_is_decided_in_this_method": true, "net_moment_μB_per_formula_unit": 0.0, "formation_energy_with_spin_orbit_eV_per_atom": -0.401, "band_gap_with_spin_orbit_eV": 0.0, "states_at_fermi_level_with_spin_orbit_per_eV_per_atom": 0.42, "dimensions_of_bonding": 2, "is_polar": false, "nearest_neighbours_Å": {"V–C": 1.94, "V–Te": 2.64}, "neighbours": {"V1": "1 C at 1.94 Å, 5 Te (4 at 2.64 and 1 at 3.68 Å) and 4 V (2 at 2.92 and 2 at 2.93 Å) [2 more Te at 4.20 Å]", "V2": "2 C at 2.18 Å (104° apart), 4 Te (1 at 2.69, 1 at 2.71 and 2 at 2.93 Å) and 5 V (1 at 2.70, 2 at 2.92 and 2 at 2.93 Å) [VC₂Te₄ octahedron, angles 72 to 104°]", "C": "6 V (2 at 1.94 and 4 at 2.18 Å, the nearest two 180° apart)", "Te1": "4 V at 2.93 Å and 2 Te at 3.43 Å", "Te2": "4 V (2 at 2.64, 1 at 2.71 and 1 at 3.68 Å) and 2 Te at 3.43 Å", "Te3": "3 V (2 at 2.64 and 1 at 2.69 Å) and 2 Te at 3.43 Å"}, "lowest_mixture_of_other_formulas": [{"formula": "VTe2", "space_group": "Pa-3", "share_of_atoms": 0.57, "formation_energy_eV_per_atom": -0.547, "structure_is_by_analogy": true}, {"formula": "V6C5", "space_group": "P3_112", "share_of_atoms": 0.22, "formation_energy_eV_per_atom": -0.683, "structure_is_from": "the Materials Project"}, {"formula": "V3Te4", "space_group": "C2/m", "share_of_atoms": 0.21, "formation_energy_eV_per_atom": -0.595, "structure_is_from": "the Materials Project"}], "energy_above_that_mixture_meV_per_atom": 183}, "structure": {"cell": {"a": 17.02, "b": 3.432, "c": 7.448, "beta": 102.99}, "sites": [["V", "4i", 0.1171, 0, 0.0607], ["V", "4i", 0.4992, 0, 0.1811], ["C", "2a", 0, 0, 0], ["Te", "2c", 0, 0, 0.5], ["Te", "4i", 0.3387, 0, 0.1681], ["Te", "4i", 0.342, 0, 0.6649]], "relaxed_in": "r²SCAN+rVV10", "before_relaxation": {"source": "a calculated one from the Alexandria database", "space_group": "C2/m", "cell": {"a": 17.398, "b": 3.321, "c": 7.633, "beta": 103.09}, "sites": [["V", "4i", 0.1147, 0, 0.06], ["V", "4i", 0.4987, 0, 0.1715], ["C", "2a", 0, 0, 0], ["Te", "2c", 0, 0, 0.5], ["Te", "4i", 0.342, 0, 0.1728], ["Te", "4i", 0.3463, 0, 0.6617]]}}, "notes_on_the_results": {"notes": ["Through its 1 C and 5 Te, V1 shares edges with 8 V, and corners with 2 V (V–C/Te–V 170 to 180°). Through its 2 C and 4 Te, V2 shares edges with 8 V, and corners with 5 V (V–C/Te–V 170 to 180°).", "The strongest bonds, judged by their lengths, form layers, and the shortest contact between those is V–Te at 3.68 Å."]}, "run_times": {"relaxation_and_ground_state": ["The learned potential PET-OMat, first guess at the structure, which DFT may not use (10 atoms): 12 s on 4 vCPUs (AMD EPYC).", "r²SCAN+rVV10 single point, 2 runs (10 atoms, 60 k-points, spin-polarised): 22 to 23 s each on 4 vCPUs (AMD EPYC).", "r²SCAN+rVV10 single point, 30 runs (light settings): from 8 s (10 atoms, 240 k-points) to 70 s (20 atoms, 144 k-points, spin-polarised) on 16 vCPUs (AMD EPYC), summing to 12 min.", "r²SCAN+rVV10 relaxation, 6 runs (spin-polarised): from 33 s (10 atoms, 192 k-points, 7 steps) to 88 s (20 atoms, 90 k-points, 8 steps) on 16 vCPUs (AMD EPYC), summing to 5.2 min.", "r²SCAN+rVV10 single point with band energies (20 atoms, 225 k-points, bands at 177 k-points, spin-polarised): 1.9 min on 16 vCPUs (AMD EPYC).", "r²SCAN+rVV10 single point with density of states (20 atoms, 54 k-points, 432-point k-mesh for the density of states, spin-polarised): 47 s on 16 vCPUs (AMD EPYC).", "r²SCAN+rVV10+SOC single point with density of states (20 atoms, 54 k-points, 432-point k-mesh for the density of states): 3.0 min on 16 vCPUs (AMD EPYC).", "Together these used 6.2 vCPU-hours."]}}